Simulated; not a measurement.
{"formula": "Y2Pd2Cu", "space_group": "Immm", "property": "electric field gradients and quadrupole couplings", "method": {"name": "r²SCAN", "program": "our DFT code", "known_error": "In our tests on 74 crystals, 83 quadrupole couplings of various elements lay typically 10% from the measured ones, and within 25% four times in five, though small ones can be far off."}, "notes": ["The gradients are for atoms at rest. Vzz is the tensor's principal value of largest size. A coupling is the size of eQVzz/h, for the isotope's tabulated quadrupole moment Q (Stone, IAEA, INDC(NDS)-0833, 2021).", "The gradient at Pd is what is left of large parts that cancel. In our repeats of gradients over 0.3 × 10²¹ V/m² that passed our other checks, our DFT code's and VASP's sizes differed by over a quarter at 3 of 36 sites of Pd and 12 of 55 of Pt."], "caution": "Some of these results are doubtful; see the notes after them.", "values": {"sites": {"Y": {"Vzz_1e21_V_per_m2": 3.92, "asymmetry": 0.96}, "Pd": {"Vzz_1e21_V_per_m2": 14.1, "asymmetry": 0.41, "isotope": "105Pd", "quadrupole_coupling_size_MHz": 226, "highest_NQR_line_MHz": 65.7}, "Cu": {"Vzz_1e21_V_per_m2": 6.01, "asymmetry": 0.5, "Vzz_axis": "along c", "isotope": "63Cu", "quadrupole_coupling_size_MHz": 31.9, "highest_NQR_line_MHz": 16.6}}}, "structure": {"cell": {"a": 4.254, "b": 5.738, "c": 8.25}, "sites": [["Y", "4i", 0, 0, 0.2956], ["Pd", "4g", 0, 0.264, 0], ["Cu", "2b", 0, 0.5, 0.5]], "relaxed_in": "r²SCAN", "starting_structure": "a guess, made by putting other elements into a known structure and scaling its cell"}, "ground_state": {"method": "r²SCAN", "program": "our DFT code", "energy_above_hull_meV_per_atom": 55, "magnetic_order": "none"}, "notes_on_the_results": {"notes": ["By Löwdin's projections, Cu's d orbitals hold 9.76 electrons, and dxy + dx²−y² − (dxz + dyz)/2 − dz² is −0.01, with z along the axis of Vzz. These counts move charge from anions to cations, so they compare only between sites with like neighbours, and to about 0.03 electron. A positive imbalance makes Vzz more positive, but uneven p orbitals, which aren't counted, often outweigh it.", "At Y and Pd, a coarser mesh of k-points may change the gradient by up to a quarter, or by 0.04 × 10²¹ V/m² where it is small.", "Where the asymmetry is near 1, Vzz's sign and axis say little."]}, "run_times": {"this_property": ["Our DFT code, r²SCAN single point with electric field gradients (5 atoms, 4,000 k-points): 14 s on 16 vCPUs (AMD EPYC).", "Our DFT code, r²SCAN single point with electric field gradients (5 atoms, 1,944 k-points): 30 s on 4 vCPUs (AMD EPYC).", "Our DFT code, r²SCAN single point (5 atoms, 864 k-points): 20 s on 4 vCPUs (AMD EPYC).", "Together these used 7.1 vCPU-minutes."]}}